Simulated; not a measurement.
{"formula": "LaAlGe", "space_group": "P6_3/mmc", "property": "orbital make-up of the electronic states", "method": {"name": "r²SCAN, with Löwdin's projections of the states", "program": "our DFT code", "known_error": "In our tests on 61 crystals, our DFT code and VASP agreed within 0.05 eV on a centre and 1 point on a share nine times in ten, but another choice of orbitals often changes a share by 10 to 60% of itself, and typically moves a centre by 0.1 eV, or by 0.3 for an early metal's d and 0.7 for a metal's p."}, "notes": ["Our DFT code projects the states on free atoms' orbitals, made orthogonal by Löwdin's method, and our own script averages over energy, so counts and shares are approximate.", "A shell's centre is the mean energy of the middle 80% of its filled states, over all its element's atoms, and its marks are the means around their 10% and 90% points. Its count includes its share of the bonds, so a formally empty shell has one too.", "Energies are from the Fermi level, and states are counted down to −12 eV, or −17 for La 5d, Al 3p, Ge 4s and Ge 4p. A shell may have gaps between its marks, so its centre is a mean and needn't be a level. Weight in a distant band can pull a mark far out, and the centre too.", "Densities of states are of both spins, and are converged to about 5%, except beside narrow peaks and in dips. Those at the Fermi level are averaged over about 0.1 eV, so beside a steep edge they take in its tail.", "The rest of the states lies in shells that aren't named, such as most elements' outer s, or in no orbital, as between the atoms. Most metals' empty p shells aren't projected on, so their neighbours' counts and shares take in part of that weight.", "The d shell of La is wide enough to take in part of the neighbours' states, so its weight in the filled states and at the Fermi level can be too high.", "The f shell of La is empty in the free atom, so its count is mixed in from other states, and its weight in the filled states and at the Fermi level depends much on the projection."], "values": {"filled_shells": {"La 5d": {"electrons_per_atom": 2.3, "centre_eV": -2.17, "lower_mark_eV": -7.0, "upper_mark_eV": -0.6}, "La 4f": {"electrons_per_atom": 0.1, "centre_eV": -1.94, "lower_mark_eV": -5.5, "upper_mark_eV": -0.2}, "Al 3p": {"electrons_per_atom": 2.0, "centre_eV": -3.58, "lower_mark_eV": -9.6, "upper_mark_eV": -1.0}, "Ge 4s": {"electrons_per_atom": 1.2, "centre_eV": -9.67, "lower_mark_eV": -10.4, "upper_mark_eV": -6.3}, "Ge 4p": {"electrons_per_atom": 3.0, "centre_eV": -3.37, "lower_mark_eV": -6.1, "upper_mark_eV": -1.9}}, "states_at_the_fermi_level_per_eV_per_atom": 0.28, "mean_states_per_eV_per_atom_in_ranges_from_the_fermi_level": {"−1.5 to 0 eV": 0.41, "−0.3 to 0 eV": 0.18, "0 to 0.3 eV": 0.5, "0 to 1.5 eV": 0.69}, "shares_at_the_fermi_level_percent": {"La 5d": 37, "Al 3p": 16, "Ge 4p": 13, "La 4f": 12, "Ge 4s": 6, "the rest": 16}, "states_at_the_fermi_level_per_eV_per_atom_of_its_element": {"La 5d": 0.32, "La 4f": 0.11, "Al 3p": 0.13, "Ge 4s": 0.055, "Ge 4p": 0.11}}, "structure": {"cell": {"a": 4.275, "c": 8.972}, "sites": [["La", "2a", 0, 0, 0], ["Al", "2c", "1/3", "2/3", 0.25], ["Ge", "2d", "1/3", "2/3", 0.75]], "relaxed_in": "r²SCAN", "starting_structure": "a calculated one from the Alexandria database"}, "ground_state": {"method": "r²SCAN", "program": "our DFT code", "energy_above_hull_meV_per_atom": 29, "magnetic_order": "none"}, "notes_on_the_results": {"notes": ["Within 1.5 eV of the Fermi level the density of states, per eV and atom and averaged over about 0.1 eV, is highest (1.21) at the upper end of that range. Within 1.5 eV of the Fermi level it is lowest (0.18) at −0.20 eV.", "The remaining notes are on the crystal's structure and ground state.", "The crystal lies 29 meV per atom above another structure of this formula, a measured one (COD 4343609) in space group I4_1md."]}, "run_times": {"this_property": ["Our DFT code, r²SCAN single point with density of states (6 atoms, 400 k-points, 2,592-point k-mesh for the density of states): 44 s on 4 vCPUs (Intel Xeon)."]}}